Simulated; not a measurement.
{"formula": "Sr2ScAsO6", "space_group": "Fm-3m", "property": "Bader charges", "method": {"name": "r²SCAN, with Bader's analysis of the density", "program": "our DFT code", "known_error": "In our tests on over 100 crystals, our DFT code's and VASP's mean charges of an element differed by 0.01 e in the median, and by about 0.3 e at most, in perchlorates, where our DFT code's match a calculation with all the electrons."}, "notes": ["A Bader charge is not an oxidation state: in a salt it's usually smaller, and in an alloy it also counts how the atoms share the space.", "Our own script averages the atoms' charges, and gives any maximum of the density on a bond between two like atoms of a non-metal or metalloid to those atoms.", "The remaining notes are on the crystal's structure and ground state.", "The gap in r²SCAN is typically 20 to 30% too narrow, by our tests."], "structure": {"cell": {"a": 7.811}, "sites": [["Sr", "8c", 0.25, 0.25, 0.25], ["Sc", "4a", 0, 0, 0], ["As", "4b", 0.5, 0.5, 0.5], ["O", "24e", 0.265, 0, 0]], "relaxed_in": "r²SCAN", "starting_structure": "a calculated one from the Alexandria database"}, "values": {"mean_charges_e": {"Sr": 1.63, "Sc": 2.08, "As": 2.91, "O": -1.37}, "mean_basin_volumes_Å3": {"Sr": 15.5, "Sc": 8.0, "As": 5.7, "O": 12.4}}, "ground_state": {"method": "r²SCAN", "program": "our DFT code", "energy_above_hull_meV_per_atom": 28, "magnetic_order": "none"}, "run_times": {"this_property": ["Our DFT code, r²SCAN single point with Bader charges (10 atoms, 7×7×7 k-mesh): 9 s on 4 vCPUs (AMD EPYC)."]}}